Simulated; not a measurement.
{"material": "Sc₅Si₃ on InP(001)", "family": "metallic compounds on III–V and II–VI semiconductors", "design": {"semiconductor": "InP", "face": "(001)", "contact": "Sc5Si3"}, "name": "Sc₅Si₃ on InP(001)", "semiconductor": "InP", "semiconductor_face": "(001)", "contact": "Sc5Si3", "contact_structure": "Mn₅Si₃ type", "contact_space_group": "P6_3/mcm", "spin": "none, so any magnetic order is left out", "terminating_element": null, "segregated_element": null, "method": "Periodic cells of alternating semiconductor and contact, each with two interfaces and its own orientation of the contact, which takes the strain. The learned potential PET-MAD chose each cell's endings and arrangement. Our DFT code then relaxed all but the semiconductor's middle in r²SCAN (PAW, 480 eV). A barrier joins r²SCAN's Fermi level to the bulk's HSE06 band edges through the electrostatic potential in that middle, with spin–orbit coupling in the valence edge. It and the interface energy are means of the cell's two interfaces. The interface energy is against the bulk semiconductor and the strained contact, whose strain energy is the learned potential's, at the chemical potentials given, which are in the middle of any range that is left free, and against the pure element for any added atoms. That with no reservoir has each cell at the potentials that favour it least, of those that the two crystals allow. A relaxation has settled once its forces are under 0.12 eV/Å and the next step promises under 0.03 eV, or once they are under 0.35 eV/Å and two steps have gained under 0.03 eV.", "check_against_measurements": {"summary": "This method failed its comparison with measurements on such contacts. Against 47 published barriers of cleanly laid contacts on III–V crystals, nearly all pure metals and two on an antimony-covered face, it was 0.30 eV off (root mean square), and 0.19 eV too low on average. The difference between two contacts on one crystal was 0.22 eV off, which is worse than the 0.17 eV of predicting none, though the difference between two semiconductors under one metal did beat that. These compounds, the ordered alloys and interface energies are unchecked. So these values are this method's, and aren't known to be a real contact's.", "properties": {}}, "notes": ["every interface is clean and at 0 K; the search lets the outer 3 to 4 Å of each crystal mix, which for a reactive metal can take up most or all of the contact, as that may be only 11 Å thick", "the search is short and can miss the lowest arrangement, and the barriers have no image lowering or band bending", "the k-mesh is shifted to leave out the zone's centre, so states at a band's very edge aren't sampled; a negative barrier means that the Fermi level lies in the band, and its size is rough", "VASP supplied the band edges' small steps from the k-mesh to the true extrema, and the spin–orbit shift"], "caution": "Some of these results are doubtful; see the notes after them.", "electron_barrier_eV": 0.22, "hole_barrier_eV": 1.12, "hse06_band_gap_eV": 1.34, "interface_energy_J_per_m2": -0.42, "interface_energy_with_no_reservoir_J_per_m2": 0.31, "values_are": "means over the cells", "cells_without_a_result": 0, "barrier_standard_error_eV": 0.14, "barrier_standard_error_is": "from the 0.14 eV by which such a contact's cells usually scatter", "chemical_potentials_against_the_elements_eV": {"In": -0.38, "P": -0.38, "Sc": -0.67, "Si": -1.11}, "cells": [{"contact_face": "(11-21)", "contact_strains_percent": [-3.4, -6.3], "area_angstrom2": 87.1, "formula": "In40P45Sc49Si24", "electron_barrier_eV": 0.22, "hole_barrier_eV": 1.12, "interface_energy_J_per_m2": -0.42, "rough_electron_barriers_at_the_semiconductors_upper_and_lower_faces_from_the_field_in_its_middle_eV": [0.11, 0.32], "k_mesh": [4, 4, 1], "largest_force_eV_per_angstrom": 0.068, "relaxation_settled": true, "thickest_mixed_layer_angstrom": 2.4, "contact_atoms": 73, "contact_atoms_over_3.6_angstrom_from_the_semiconductors": 46, "structure_from_the_learned_potential": {"lattice_angstrom": [[4.174, 8.349, 0.0], [-8.349, 4.174, 0.0], [-1.617, 1.275, 40.314]], "species": ["Sc", "Si", "Si", "Si", "Sc", "Si", "Sc", "Si", "Si", "Sc", "Sc", "Sc", "Sc", "Sc", "Sc", "Sc", "P", "P", "P", "P", "P", "Sc", "In", "In", "In", "In", "In", "P", "P", "P", "P", "P", "In", "In", "In", "In", "In", "P", "P", "P", "P", "P", "In", "In", "In", "In", "In", "P", "P", "P", "P", "P", "In", "In", "In", "In", "In", "P", "P", "P", "P", "P", "In", "In", "In", "In", "In", "P", "P", "P", "P", "P", "In", "In", "In", "In", "In", "P", "P", "P", "P", "P", "In", "In", "In", "In", "In", "P", "P", "P", "P", "P", "In", "In", "In", "In", "In", "Sc", "P", "P", "P", "P", "Sc", "Sc", "P", "Sc", "Sc", "Sc", "Sc", "Sc", "Sc", "Si", "Si", "Si", "Sc", "Sc", "Si", "Si", "Si", "Sc", "Sc", "Sc", "Sc", "Sc", "Sc", "Sc", "Sc", "Si", "Si", "Si", "Sc", "Sc", "Si", "Si", "Si", "Sc", "Sc", "Sc", "Sc", "Sc", "Sc", "Sc", "Sc", "Si", "Si", "Si", "Sc", "Sc", "Si", "Si", "Si", "Sc", "Sc", "Sc", "Sc", "Sc", "Sc", "Sc"], "cartesian_positions_angstrom": [[1.205, 9.521, -15.682], [-1.37, 8.641, -15.394], [-0.457, 2.08, -15.392], [2.064, 6.873, -15.233], [0.682, 4.548, -15.049], [-5.124, 7.719, -15.025], [-3.757, 10.0, -14.977], [-1.77, 5.899, -14.739], [-6.751, 4.188, -14.677], [-4.279, 5.06, -14.433], [-1.014, 10.4, -13.456], [3.382, 8.246, -13.298], [0.096, 7.176, -13.176], [-6.725, 6.628, -13.172], [-1.55, 3.329, -13.124], [-3.136, 7.68, -13.077], [1.237, 9.523, -12.812], [0.613, 4.708, -12.481], [-3.68, 10.157, -12.273], [-4.475, 5.668, -11.853], [0.01, 1.548, -11.432], [-6.5, 3.928, -11.366], [2.212, 6.249, -10.878], [-1.38, 9.474, -10.696], [-1.918, 6.177, -10.675], [-2.241, 1.9, -10.168], [-6.215, 6.446, -9.911], [-2.114, 4.166, -9.017], [2.14, 4.486, -8.887], [2.01, 8.116, -8.869], [-6.268, 4.111, -8.825], [-2.103, 8.025, -8.766], [-0.024, 8.274, -7.323], [-4.149, 4.184, -7.398], [-4.166, 8.417, -7.35], [-0.056, 0.022, -7.407], [-0.028, 4.208, -7.46], [-4.165, 2.078, -5.929], [-4.178, 6.275, -5.922], [-4.17, 10.487, -5.891], [-0.003, 2.12, -5.953], [-0.003, 6.202, -5.871], [2.087, 6.262, -4.428], [-2.087, 2.087, -4.428], [-2.087, 6.262, -4.428], [-2.087, 10.436, -4.428], [-6.262, 6.262, -4.428], [2.087, 8.349, -2.952], [-2.087, 4.174, -2.952], [-2.087, 8.349, -2.952], [-6.262, 4.174, -2.952], [2.087, 4.174, -2.952], [-4.174, 8.349, -1.476], [0.0, 0.0, -1.476], [0.0, 4.174, -1.476], [0.0, 8.349, -1.476], [-4.174, 4.174, -1.476], [-4.174, 10.436, 0.0], [0.0, 2.087, 0.0], [0.0, 6.262, 0.0], [-4.174, 2.087, 0.0], [-4.174, 6.262, 0.0], [-2.087, 6.262, 1.476], [-2.087, 10.436, 1.476], [-6.262, 6.262, 1.476], [2.087, 6.262, 1.476], [-2.087, 2.087, 1.476], [-2.087, 8.349, 2.952], [-6.262, 4.174, 2.952], [2.087, 4.174, 2.952], [2.087, 8.349, 2.952], [-2.087, 4.174, 2.952], [0.0, 4.174, 4.428], [0.0, 8.349, 4.428], [-4.174, 4.174, 4.428], [-4.174, 8.349, 4.428], [0.0, 0.0, 4.428], [0.027, 6.25, 5.935], [-4.178, 2.106, 5.895], [-4.192, 6.26, 5.94], [-4.17, 10.423, 5.898], [0.028, 2.088, 5.914], [-6.274, 6.3, 7.447], [2.136, 6.11, 7.412], [-2.082, 2.185, 7.334], [-2.081, 6.283, 7.387], [-2.082, 10.399, 7.333], [1.909, 8.347, 8.626], [-2.032, 4.223, 8.88], [-6.091, 8.27, 9.054], [-6.328, 4.076, 8.962], [-2.095, 8.405, 8.996], [-0.305, 0.316, 10.101], [-4.114, 4.68, 10.315], [0.067, 4.622, 10.394], [0.076, 8.07, 10.415], [-4.077, 7.598, 10.783], [-2.657, 10.381, 10.757], [-0.602, 2.281, 11.546], [-4.92, 2.971, 12.265], [3.412, 7.193, 12.356], [-1.456, 5.821, 12.727], [0.93, 6.593, 12.763], [-2.419, 1.389, 13.051], [-5.959, 6.679, 13.158], [-1.661, 8.421, 13.219], [-7.145, 4.484, 13.335], [-3.829, 5.375, 13.42], [-4.844, 8.887, 13.482], [0.126, 3.602, 13.528], [-4.686, 2.66, 14.811], [-3.005, 10.156, 14.983], [-2.173, 3.467, 14.998], [0.41, 8.336, 15.003], [3.022, 7.502, 15.145], [-1.187, 6.099, 15.293], [1.463, 5.218, 15.285], [-3.449, 7.481, 15.581], [-0.15, 1.582, 15.598], [-5.962, 6.595, 15.9], [-3.561, 4.538, 16.972], [-6.694, 3.533, 16.938], [-4.708, 9.471, 16.948], [-0.357, 3.934, 16.953], [-1.434, 8.814, 16.982], [-2.576, 1.447, 16.994], [0.947, 6.719, 17.756], [-1.554, 6.055, 18.14], [3.334, 7.706, 18.115], [1.875, 3.934, 18.469], [0.288, 1.748, 18.542], [-3.89, 7.307, 18.516], [-5.478, 5.108, 18.739], [-2.829, 9.732, 19.102], [-2.029, 3.039, 19.106], [-4.576, 2.397, 19.407], [1.965, 8.64, 20.249], [-1.013, 7.648, 20.243], [-3.175, 5.211, 20.268], [-7.386, 3.808, 20.259], [0.0, 4.556, 20.279], [-5.357, 9.737, 20.275], [-5.983, 6.618, 21.09], [-0.182, 1.799, 21.41], [-3.555, 7.638, 21.377], [-5.082, 3.912, 21.786], [-2.475, 10.057, 21.952], [-2.501, 3.096, 21.979], [0.104, 9.253, 22.08], [-1.372, 5.49, 22.401], [-4.82, 11.302, 22.414], [1.025, 6.482, 22.743], [-4.923, 8.526, 23.488], [0.369, 3.336, 23.532], [-1.8, 0.954, 23.587], [-1.754, 7.911, 23.531], [-6.99, 4.44, 23.601], [-3.884, 5.467, 23.618]]}, "structure_relaxed_in_r2scan": {"lattice_angstrom": [[4.174, 8.349, 0.0], [-8.349, 4.174, 0.0], [-1.628, 1.265, 40.306]], "species": ["Sc", "Si", "Si", "Si", "Sc", "Si", "Sc", "Si", "Si", "Sc", "Sc", "Sc", "Sc", "Sc", "Sc", "Sc", "P", "P", "P", "P", "P", "Sc", "In", "In", "In", "In", "In", "P", "P", "P", "P", "P", "In", "In", "In", "In", "In", "P", "P", "P", "P", "P", "In", "In", "In", "In", "In", "P", "P", "P", "P", "P", "In", "In", "In", "In", "In", "P", "P", "P", "P", "P", "In", "In", "In", "In", "In", "P", "P", "P", "P", "P", "In", "In", "In", "In", "In", "P", "P", "P", "P", "P", "In", "In", "In", "In", "In", "P", "P", "P", "P", "P", "In", "In", "In", "In", "In", "Sc", "P", "P", "P", "P", "Sc", "Sc", "P", "Sc", "Sc", "Sc", "Sc", "Sc", "Sc", "Si", "Si", "Si", "Sc", "Sc", "Si", "Si", "Si", "Sc", "Sc", "Sc", "Sc", "Sc", "Sc", "Sc", "Sc", "Si", "Si", "Si", "Sc", "Sc", "Si", "Si", "Si", "Sc", "Sc", "Sc", "Sc", "Sc", "Sc", "Sc", "Sc", "Si", "Si", "Si", "Sc", "Sc", "Si", "Si", "Si", "Sc", "Sc", "Sc", "Sc", "Sc", "Sc", "Sc"], "cartesian_positions_angstrom": [[1.223, 9.52, -15.63], [-1.343, 8.622, -15.36], [-0.437, 2.073, -15.401], [2.084, 6.836, -15.186], [0.669, 4.54, -15.034], [-5.124, 7.755, -15.018], [-3.708, 9.995, -14.962], [-1.757, 5.917, -14.73], [-6.748, 4.184, -14.648], [-4.278, 5.096, -14.462], [-0.994, 10.407, -13.434], [3.377, 8.24, -13.286], [0.143, 7.155, -13.166], [-6.724, 6.611, -13.184], [-1.557, 3.32, -13.166], [-3.156, 7.663, -13.034], [1.227, 9.515, -12.766], [0.609, 4.656, -12.476], [-3.679, 10.146, -12.288], [-4.484, 5.628, -11.877], [-0.004, 1.55, -11.439], [-6.507, 3.934, -11.388], [2.203, 6.284, -10.91], [-1.4, 9.521, -10.696], [-1.903, 6.145, -10.674], [-2.241, 1.895, -10.177], [-6.22, 6.445, -9.927], [-2.107, 4.162, -8.997], [2.146, 4.49, -8.891], [2.009, 8.126, -8.841], [-6.274, 4.102, -8.822], [-2.082, 8.031, -8.776], [-0.016, 8.287, -7.319], [-4.148, 4.187, -7.407], [-4.159, 8.411, -7.36], [-0.061, 0.03, -7.4], [-0.015, 4.208, -7.462], [-4.171, 2.089, -5.915], [-4.178, 6.276, -5.915], [-4.17, 10.482, -5.885], [0.001, 2.129, -5.938], [-0.006, 6.209, -5.867], [2.087, 6.262, -4.428], [-2.087, 2.087, -4.428], [-2.087, 6.262, -4.428], [-2.087, 10.436, -4.428], [-6.262, 6.262, -4.428], [2.087, 8.349, -2.952], [-2.087, 4.174, -2.952], [-2.087, 8.349, -2.952], [-6.262, 4.174, -2.952], [2.087, 4.174, -2.952], [-4.174, 8.349, -1.476], [0.0, 0.0, -1.476], [0.0, 4.174, -1.476], [0.0, 8.349, -1.476], [-4.174, 4.174, -1.476], [-4.174, 10.436, 0.0], [0.0, 2.087, 0.0], [0.0, 6.262, 0.0], [-4.174, 2.087, 0.0], [-4.174, 6.262, 0.0], [-2.087, 6.262, 1.476], [-2.087, 10.436, 1.476], [-6.262, 6.262, 1.476], [2.087, 6.262, 1.476], [-2.087, 2.087, 1.476], [-2.087, 8.349, 2.952], [-6.262, 4.174, 2.952], [2.087, 4.174, 2.952], [2.087, 8.349, 2.952], [-2.087, 4.174, 2.952], [0.0, 4.174, 4.428], [0.0, 8.349, 4.428], [-4.174, 4.174, 4.428], [-4.174, 8.349, 4.428], [0.0, 0.0, 4.428], [0.027, 6.251, 5.934], [-4.167, 2.103, 5.891], [-4.194, 6.257, 5.922], [-4.169, 10.424, 5.89], [0.018, 2.088, 5.907], [-6.279, 6.302, 7.436], [2.147, 6.106, 7.429], [-2.08, 2.186, 7.361], [-2.091, 6.265, 7.385], [-2.078, 10.392, 7.326], [1.927, 8.343, 8.639], [-2.014, 4.228, 8.898], [-6.08, 8.251, 9.041], [-6.334, 4.083, 8.948], [-2.106, 8.392, 8.986], [-0.305, 0.327, 10.144], [-4.108, 4.655, 10.333], [0.124, 4.712, 10.406], [0.065, 8.033, 10.416], [-4.111, 7.57, 10.803], [-2.605, 10.398, 10.65], [-0.614, 2.33, 11.521], [-4.93, 2.928, 12.278], [3.419, 7.205, 12.382], [-1.464, 5.869, 12.747], [0.923, 6.609, 12.781], [-2.404, 1.387, 13.053], [-5.962, 6.7, 13.084], [-1.651, 8.458, 13.225], [-7.12, 4.482, 13.372], [-3.832, 5.392, 13.429], [-4.88, 8.912, 13.511], [0.112, 3.63, 13.533], [-4.696, 2.679, 14.828], [-3.008, 10.126, 15.01], [-2.166, 3.447, 14.994], [0.418, 8.334, 15.004], [3.05, 7.504, 15.15], [-1.249, 6.105, 15.306], [1.44, 5.257, 15.275], [-3.465, 7.533, 15.576], [-0.171, 1.618, 15.556], [-5.969, 6.602, 15.845], [-3.572, 4.529, 16.982], [-6.702, 3.53, 16.953], [-4.752, 9.466, 16.97], [-0.323, 3.936, 16.944], [-1.442, 8.825, 17.006], [-2.575, 1.456, 16.998], [0.939, 6.714, 17.761], [-1.556, 6.024, 18.141], [3.333, 7.706, 18.107], [1.881, 3.896, 18.495], [0.25, 1.742, 18.548], [-3.862, 7.309, 18.496], [-5.495, 5.144, 18.722], [-2.839, 9.73, 19.12], [-2.031, 3.064, 19.101], [-4.58, 2.403, 19.394], [1.954, 8.64, 20.241], [-1.017, 7.649, 20.229], [-3.209, 5.213, 20.279], [-7.358, 3.814, 20.256], [-0.0, 4.559, 20.296], [-5.36, 9.733, 20.288], [-5.985, 6.616, 21.099], [-0.188, 1.779, 21.422], [-3.553, 7.654, 21.362], [-5.078, 3.893, 21.803], [-2.503, 10.059, 21.981], [-2.478, 3.096, 21.971], [0.094, 9.272, 22.074], [-1.383, 5.489, 22.407], [-4.825, 11.326, 22.412], [1.021, 6.49, 22.766], [-4.929, 8.519, 23.481], [0.374, 3.336, 23.526], [-1.827, 0.946, 23.602], [-1.735, 7.908, 23.512], [-6.99, 4.444, 23.608], [-3.891, 5.464, 23.628]]}}], "notes_on_the_results": {"notes": ["in cell 1 the two interfaces together are rich in the semiconductor's anions, as the search could choose among a face's endings and add atoms; a real contact with fewer to draw on could have another barrier", "in its cell the two crystals have mixed, so the interface isn't abrupt: the barrier there is that of the mixed layer found, and not of the contact's own crystal and face, and the interface energy includes the heat of that reaction, as far as this thin cell and short search let it go", "the search could add or remove atoms at the chemical potentials given, as if from a reservoir, and the interface energy includes what that gained; had the two crystals been their only source, with pure elements left over, the same cells would give 0.31 J/m², or less if those elements reacted in turn"]}, "run_times": ["structure search with the learned potential PET-MAD (158 atoms): 1,056 s on 16 vCPUs (AMD EPYC).", "r²SCAN relaxation in our DFT code (158 atoms): 179 s on 16 vCPUs (AMD EPYC).", "r²SCAN single point in our DFT code (158 atoms): 418 s on 60 vCPUs (Intel Xeon)."]}